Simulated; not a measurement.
{"film": "amorphous In–Ga–Zn oxide (In:Ga:Zn = 1:3:6)", "defect": "one H in an oxygen vacancy", "method": "Plane-wave PAW DFT in VASP 6.6.1, with the potentials In_d, Ga_d_GW, Zn, O and H, at 450 eV, in a periodic amorphous cell of about 72 metal atoms, made self-consistent at the one k-point (¼, ¼, ¼). Each run begins with a rough one in PBEsol, which in a charged cell gives a BRMIX warning, as it starts from neutral atoms. Every run is a single point at a structure that r²SCAN relaxed in our DFT code, in a cell that a learned potential had quenched. A defect's structure is a minimum from a search about one site. It needn't be the lowest there, nor its charge the stable one. The cell has one defect for about 100 O, and a uniform background cancels any charge. Its O are matched to the perfect film's by the least movement, which also names any vacant site, and a distance from the defect is from the nearest of that site and its H. r²SCAN and LAK are meta-GGAs, and HSE06 is a screened hybrid. A quadrupole coupling, as NMR sees it, is C_Q = eQV_zz/h, where V_zz is the largest principal value in size of the electric field gradient at the nucleus, with the atoms at rest and no spin. η is that tensor's asymmetry, from 0 to 1, and near 1 the sign of C_Q means little. Q is 2.85783 for ²H, −25.58 for ¹⁷O, 772 for ¹¹⁵In, 107 for ⁷¹Ga and 122 for ⁶⁷Zn, in mb (Pyykkö, Mol. Phys. 116, 1328, 2018), the last good to 8%. The cores are frozen, so their polarisation is left out. The atoms described are any H, any hydroxyl's O, the nearest metal to any H on metal and, where electrons are trapped, the nearby metal or pair of metals whose spheres gain most s electrons in r²SCAN. Beside an H, those must also match the metals that hold the electrons in our DFT code. If that leaves no O or no metal, the most changed one is added, which is that within 4 Å whose 1s level the defect moves most, up or down. In, Ga and Zn count as bonded to O within 2.65, 2.35 and 2.5 Å, and to H within 2.45, 2.2 and 2.25, and H to O within 1.3.", "film's_making": "The film is modelled by 8 cubic, periodic and stoichiometric cells of 154 atoms, with no surface and no hydrogen of their own. A learned potential cooled each from a melt, at 10 K/ps from 1,900 to 700 K, at no pressure. r²SCAN relaxed the cells to zero pressure, though a cube keeps a shear stress of about 1 GPa, and aged them: it put a vacancy (neutral, and +2) or a proton at each O, or a hydride beside each metal atom, relaxed, undid that and relaxed again, and kept any form that was over 0.04 eV lower with no O–O or metal–metal bond. A wider search can still find lower ones. A sputtered or ALD film isn't made so, and its structure may differ.", "known_errors": "Against PySCF's r²SCAN with all electrons in 11 small molecules, the gradients at In, Ga and Zn were on average 10 to 12% too small with the usual potentials, and 2 to 4% with semicore ones, which free the next s and p shells. With either they were about 4% too small at O, and 3% too large at H. In four cells of amorphous InGaZnO₄, semicore potentials raised In's by 10%, Ga's by 9% and Zn's by 4%. No value here is corrected for that. In five defects' cells with the usual potentials, a cutoff of 600 eV or four k-points moved an element's in r²SCAN by under 1% on average. No larger cell was tried, and no second code has repeated a film.", "lab_check": "Against seven measured couplings of Zn, Ga and O in crystalline oxides and hydroxides, r²SCAN's median miss was 20%, which misses our bar of 15%, LAK's 20% and HSE06's 18%. r²SCAN's were 20 to 26% too small at three Ga, 43% at the one Zn, and up to 17% too large at three O. With semicore potentials, which we tried afterwards, its median miss was 18%. We found none at In or H, or in a film.", "series": "Quadrupole couplings: single H atoms in oxygen vacancies in amorphous In–Ga–Zn oxide (In:Ga:Zn = 1:3:6)", "cell": {"name": "cell 6, site 96", "atoms_with_no_defect": "In7 Ga21 Zn42 O84", "side_Å": 12.43, "film's_density_g/cm³": 5.44}, "charge": "−1", "hydrogen_is": "H on metal", "metals_about_the_vacant_site_in_the_perfect_film": "In3Zn", "atoms_within_4_Å_of_the_defect_or_described_below,_by_their_numbers_in_this_cell,_xyz_in_Å": "the vacant site: 0.77 -0.10 0.42; H 153: 0.00 0.00 0.00; Zn 60: -1.47 0.11 0.69; In 1: 0.41 0.45 -1.84; In 6: 1.79 -1.03 2.01; In 4: 2.92 0.98 -0.03; O 106: -1.71 0.64 -1.89; O 103: -1.98 -1.80 -0.01; O 93: 1.19 2.31 -0.67; O 145: -0.76 1.68 1.97; O 79: -0.15 -1.76 -2.04; O 126: 0.03 -2.40 1.79; O 101: 2.50 -0.08 -1.77; In 0: -0.14 -2.94 -0.23; Ga 18: -2.14 -1.19 -1.76; Zn 30: 0.10 3.00 0.84; O 100: 3.95 -0.35 1.29; O 118: -3.22 0.63 1.26; In 5: 0.03 0.95 3.75; O 134: 1.43 -0.55 4.14; O 77: 1.90 -3.70 -0.24", "about_this_form": ["In r²SCAN this form's highest filled level lies over the conduction edge or within 0.3 eV of it, so in a larger cell the band may take its electrons.", "Its H is bonded as at charge +1, and metals nearby trap the two further electrons. Except in Ga-rich films with no In, such forms nearly always lie over their site's form at +1 in HSE06, even with the Fermi level at the conduction edge."], "nuclei": [{"nucleus": "²H of atom 153", "is": "an H on metal", "neighbours_(and_how_many_O_each_metal_has)": "Zn at 1.62 Å (3 O), In at 1.94 Å (5 O); nearest O at 2.62 and 2.68 Å", "C_Q_MHz": {"r²SCAN": 0.062, "LAK": 0.063, "HSE06": 0.064}, "η": {"r²SCAN": 0.32, "LAK": 0.32, "HSE06": 0.31}}, {"nucleus": "¹⁷O of atom 100", "is": "the most changed O within 4 Å", "neighbours_(and_how_many_O_each_metal_has)": "Zn at 1.91 Å (4 O), Zn at 1.94 Å (4 O), In at 2.14 Å (5 O), In at 2.37 Å (4 O)", "from_the_defect_Å": 3.3, "in_the_perfect_film": "Zn at 2.03 Å (4 O), Zn at 2.03 Å (4 O), In at 2.16 Å (6 O), In at 2.16 Å (5 O)", "moved_from_there_Å": 0.36, "in_the_perfect_film_in_r²SCAN": {"C_Q_MHz": 3.18, "η": 0.98}, "C_Q_MHz": {"r²SCAN": 1.6, "LAK": 1.47, "HSE06": 1.58}, "η": {"r²SCAN": 0.77, "LAK": 0.75, "HSE06": 0.86}}, {"nucleus": "⁶⁷Zn of atom 60", "is": "the nearest metal to an H on metal", "neighbours": "O at 1.92, 2.09 and 2.15 Å; H at 1.62 Å; nearest metal Ga at 2.85 Å", "from_the_defect_Å": 1.62, "in_the_perfect_film": "O at 2.04, 2.06, 2.08, 2.15 and 2.25 Å; nearest metal Ga at 2.84 Å", "moved_from_there_Å": 0.14, "in_the_perfect_film_in_r²SCAN": {"C_Q_MHz": 28.2, "η": 0.08}, "C_Q_MHz": {"r²SCAN": 43.5, "LAK": 44.6, "HSE06": 43.9}, "η": {"r²SCAN": 0.72, "LAK": 0.72, "HSE06": 0.74}}, {"nucleus": "¹¹⁵In of atom 6", "is": "a metal with a share of the trapped electrons", "neighbours": "O at 2.21, 2.24, 2.36 and 2.37 Å; nearest metal In at 3.07 Å", "from_the_defect_Å": 2.1, "in_the_perfect_film": "O at 2.12, 2.12, 2.12, 2.16 and 2.23 Å; nearest metal Ga at 3.24 Å", "moved_from_there_Å": 0.22, "s_electrons_gained_in_r²SCAN": 0.26, "in_the_perfect_film_in_r²SCAN": {"C_Q_MHz": 190, "η": 0.28}, "C_Q_MHz": {"r²SCAN": -193, "LAK": -200, "HSE06": -207}, "η": {"r²SCAN": 0.53, "LAK": 0.5, "HSE06": 0.53}}], "other_atoms_within_4_Å": {"columns": "the atom (and its neighbours), its distance from the defect in Å, C_Q in MHz in the perfect film in r²SCAN, the same here in r²SCAN, LAK and HSE06, and η here in r²SCAN", "rows": ["In 1 (5 O and 1 H, was 6 O) 1.94 187 242 240 256 0.42", "In 4 (5 O, was 6 O) 2.45 -125 -171 -166 -182 0.73", "O 106 (InGaZn, was InGaZn2) 2.62 -2.42 3.71 3.53 3.91 0.27", "O 103 (InGaZn2) 2.68 1.44 -1.48 -1.47 -1.55 0.48", "O 93 (In2Zn2) 2.68 -1.68 -1.93 -1.77 -2.04 0.86", "O 145 (InZn3) 2.70 -2.87 -2.50 -2.34 -2.65 0.61", "O 79 (In2GaZn) 2.70 2.53 2.59 2.46 2.71 0.29", "O 126 (In2Zn2) 2.77 2.65 2.57 2.46 2.55 0.76", "O 101 (In2Zn2) 2.80 3.38 3.39 3.08 3.58 0.54", "In 0 (5 O) 2.95 150 156 153 164 0.86", "Ga 18 (5 O) 3.02 -22.4 18.0 18.2 18.7 0.89", "Zn 30 (4 O) 3.11 24.2 23.0 23.5 23.5 0.08", "O 118 (Zn4) 3.52 2.02 -2.02 -1.98 2.09 0.98", "In 5 (5 O) 3.57 -150 -142 -143 -150 0.77", "O 134 (In2Zn2) 3.80 -2.77 -1.48 -1.43 -1.34 0.73", "O 77 (InGaZn) 3.83 4.78 4.77 4.41 4.98 0.88"]}, "run_times": ["r²SCAN ground state, with core levels and field gradients, in VASP, 2 runs (154 atoms): 434 to 542 s each on 16 vCPUs (AMD EPYC, Intel Xeon).", "LAK ground state, with core levels and field gradients, in VASP (154 atoms): 729 s on 16 vCPUs (AMD EPYC).", "HSE06 ground state, with core levels and field gradients, in VASP (154 atoms): 3,027 s on 16 vCPUs (AMD EPYC)."]}